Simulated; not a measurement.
{"formula": "ZrO2", "space_group": "P2_1/c", "property": "a dopant's or impurity's charge states, levels and formation energy", "of": {"defect": "interstitial Ru"}, "series": ["Guests between the atoms in ZrO2 (P2_1/c)", "Ru between the atoms in different crystals"], "results": {"r²SCAN": {"method": {"name": "r²SCAN supercell at one k-point, searched from several starting structures in PBEsol, corrected for its size, and set against HSE06's band edges, with the energies of the states that are stable or nearly so from a larger supercell of 144 atoms", "program": "VASP 6.6.1 for the supercells and the alignment of the band edges, and our DFT code for the host's permittivities, gap in HSE06 and competing phases, with our own scripts for the search, the relaxations and the size correction", "known_error": "As it's run here, against 10 measured levels of interstitials (all in Si or Ge), this method was 0.08 eV off on average, or 7% of the gap (18% at worst), where guessing mid-gap is 27% off. Any that it didn't find in the gap (2) count as at its edge. That passed our mark. As it's run here, against 33 measured levels of 4d and 5d metals on a site (21 in Si or Ge), this method was 0.18 eV off on average, or 14% of the gap (35% at worst), and mostly too high, where guessing mid-gap is 26% off. Any that it didn't find in the gap (5) count as at its edge. That passed our mark. The tests of the method as it's run here weren't blind: the calculation, and our rules for which values count, were refined after results on those cases had been seen, though nothing was fitted to them. Formation energies were checked only for 8 interstitial 3d metals in Si, and were 0.43 eV (16%) from measured ones on average, and mostly too low.", "formation_energies": "They are VASP's, all lowered by 0.14 eV, which is our DFT code's difference from it on single points at a charge of +2, each with its own elements. That is because VASP's PAW files here are lighter. At a charge of +5 the shifted energy still lies about 0.13 eV above our DFT code's."}, "values": {"host_band_gap_in_HSE06_eV": 5.21, "stable_charges": [5, 4, 3, 2, 1, 0, -2], "transition_levels": [{"charges": "+5/+4", "above_valence_band_eV": 0.38, "below_conduction_band_eV": 4.83}, {"charges": "+4/+3", "above_valence_band_eV": 1.28, "below_conduction_band_eV": 3.93}, {"charges": "+3/+2", "above_valence_band_eV": 1.97, "below_conduction_band_eV": 3.24}, {"charges": "+2/+1", "above_valence_band_eV": 2.72, "below_conduction_band_eV": 2.49}, {"charges": "+1/0", "above_valence_band_eV": 3.61, "below_conduction_band_eV": 1.6}, {"charges": "0/-2", "above_valence_band_eV": 4.46, "below_conduction_band_eV": 0.74}], "formation_energy_with_fermi_level_at_valence_band_top_eV": {"+6": -5.0, "+5": -5.3, "+4": -4.93, "+3": -3.65, "+2": -1.68, "+1": 1.03, "0": 4.64, "-1": 9.26, "-2": 13.57}, "formation_energy_with_fermi_level_in_mid_gap_eV": 3.52, "growth_for_these_energies": {"favours_the_defect": "most", "chemical_potentials_from_elements_at_0_K_eV": {"Ru": 0.0}, "in_equilibrium_with": ["elemental Ru"]}, "unpaired_electrons": {"+5": null, "+4": 2, "+3": 1, "+2": 0, "+1": 1, "0": 0, "-2": 0}, "capture_of_a_carrier": {"charge_before": 1, "captures": "hole", "zero_phonon_line_eV": 2.72, "relaxation_energy_eV": 1.37, "mean_phonon_energy_meV": null, "huang_rhys_factor": null, "classical_barrier_to_nonradiative_capture_eV": null, "emission_peak_if_radiative_eV": 1.34, "emission_width_at_300_K_eV": null}}, "bader_charges": {"method": "Bader's partition of r²SCAN's density in our DFT code, on VASP's structures and spins, in units of e. They are usually much smaller than formal charges.", "by_the_cell's_charge": {"+5": {"guest": 1.99, "nearest_neighbours": [{"element": "O", "count": 6, "mean_charge": -1.17, "in_the_perfect_crystal": -1.33}]}, "+4": {"guest": 1.71, "nearest_neighbours": [{"element": "O", "count": 6, "mean_charge": -1.21, "in_the_perfect_crystal": -1.33}]}, "+3": {"guest": 1.39, "nearest_neighbours": [{"element": "O", "count": 6, "mean_charge": -1.25, "in_the_perfect_crystal": -1.33}]}, "+2": {"guest": 1.05, "nearest_neighbours": [{"element": "O", "count": 6, "mean_charge": -1.28, "in_the_perfect_crystal": -1.34}]}, "+1": {"guest": 0.67, "nearest_neighbours": [{"element": "O", "count": 4, "mean_charge": -1.28, "in_the_perfect_crystal": -1.32}]}, "0": {"guest": 0.32, "nearest_neighbours": [{"element": "Zr", "count": 1, "mean_charge": 2.5, "in_the_perfect_crystal": 2.69}, {"element": "O", "count": 4, "mean_charge": -1.28, "in_the_perfect_crystal": -1.32}]}, "−2": {"guest": -0.26, "nearest_neighbours": [{"element": "O", "count": 3, "mean_charge": -1.29, "in_the_perfect_crystal": -1.33}]}}}, "second_code": {"method": "Our DFT code repeated the stable states in r²SCAN as single points on VASP's structures and spins, with its own PAW files and its own energies of the elements. It then searched each for a lower electronic state, with the spin free and the atoms held. The structures, the band edges, any change in a larger supercell and any hydrogen-like estimate are taken from the first calculation, so those aren't checked.", "levels_above_valence_band": {"(+5/+4)": {"VASP_eV": 0.38, "dft_eV": 0.42, "difference_as_percent_of_the_gap": 0.9}, "(+4/+3)": {"VASP_eV": 1.28, "dft_eV": 1.32, "difference_as_percent_of_the_gap": 0.9}, "(+3/+2)": {"VASP_eV": 1.97, "dft_eV": 2.01, "difference_as_percent_of_the_gap": 0.8}, "(+2/+1)": {"VASP_eV": 2.72, "dft_eV": 2.71, "difference_as_percent_of_the_gap": 0.0}, "(+1/0)": {"VASP_eV": 3.61, "dft_eV": 3.62, "difference_as_percent_of_the_gap": 0.3}, "(0/−2)": {"VASP_eV": 4.46, "dft_eV": 4.47, "difference_as_percent_of_the_gap": 0.1}}, "formation_energy_from_the_elements_in_mid_gap": {"VASP_eV": 3.66, "dft_eV": 3.52, "difference_as_percent": -3.7}, "search_by_charge": {"+5": "It found no state more than 0.05 eV lower.", "+4": "It found no state more than 0.05 eV lower.", "+3": "It found no state more than 0.05 eV lower.", "+2": "It found no state more than 0.05 eV lower.", "+1": "It found no state more than 0.05 eV lower.", "0": "It found no state more than 0.05 eV lower.", "−2": "It found no state more than 0.05 eV lower."}}, "g0w0": {"method": "Our DFT code ran G₀W₀ from r²SCAN, without spin–orbit coupling, on the host's own cell, with a k-mesh of 3×3×3, and on the defect's closed shells, with the supercell's 72 sites and one k-point. A closed shell's quasiparticle gives the level with the atoms held, and our own code corrects that for the cell's size, taking its charge as a point. VASP's energy of the relaxation that follows is added where an electron leaves, and subtracted where one arrives. A level that takes several electrons at once is the mean of its steps. These levels weren't converged in the cell's size or checked against measurements, and a d or f level can depend strongly on the functional from which G₀W₀ starts.", "host's_gap_eV": 5.5, "levels": {"(+3/+2)": {"r²SCAN's_level_as_percent_of_HSE06's_gap": 38, "G₀W₀'s_level_above_its_valence_band_eV": 1.93, "as_percent_of_its_gap": 35, "steps": [{"from_charge": 2, "to_charge": 3, "G₀W₀'s_level_with_the_atoms_held_eV": 0.84, "r²SCAN's_relaxation_energy_eV": 1.05, "change_in_a_larger_supercell_eV": 0.03}]}, "(+2/+1)": {"r²SCAN's_level_as_percent_of_HSE06's_gap": 52, "G₀W₀'s_level_above_its_valence_band_eV": 2.77, "as_percent_of_its_gap": 50, "steps": [{"from_charge": 2, "to_charge": 1, "G₀W₀'s_level_with_the_atoms_held_eV": 4.66, "r²SCAN's_relaxation_energy_eV": 1.89}]}, "(+1/0)": {"r²SCAN's_level_as_percent_of_HSE06's_gap": 69, "G₀W₀'s_level_above_its_valence_band_eV": 3.68, "as_percent_of_its_gap": 67, "steps": [{"from_charge": 0, "to_charge": 1, "G₀W₀'s_level_with_the_atoms_held_eV": 2.8, "r²SCAN's_relaxation_energy_eV": 0.88}]}, "(0/−2)": {"r²SCAN's_level_as_percent_of_HSE06's_gap": 86, "G₀W₀'s_level_above_its_valence_band_eV": 4.61, "as_percent_of_its_gap": 84, "steps": [{"from_charge": 0, "to_charge": -1, "G₀W₀'s_level_with_the_atoms_held_eV": 5.44, "r²SCAN's_relaxation_energy_eV": 0.61, "change_in_a_larger_supercell_eV": 0.01}, {"from_charge": -2, "to_charge": -1, "G₀W₀'s_level_with_the_atoms_held_eV": 3.53, "r²SCAN's_relaxation_energy_eV": 0.85}]}}}}, "HSE06": {"method": {"name": "HSE06 supercell at one k-point, with the atoms relaxed from where r²SCAN left them after a search in PBEsol, and corrected for its size, with r²SCAN's changes of energy in a larger supercell of 144 atoms", "program": "Our DFT code, after the semilocal runs in VASP 6.6.1, with our own scripts for the search, the relaxations and the size correction", "known_error": "As it's run here, against 9 measured levels of interstitials (all in Si or Ge), this method was 0.13 eV off on average, or 12% of the gap (28% at worst), where guessing mid-gap is 26% off. Any that it didn't find in the gap (2) count as at its edge. That missed our pass mark, since it lacked over a fifth of the levels. It gave no value for 1 more. As it's run here, against 33 measured levels of 4d and 5d metals on a site (21 in Si or Ge), this method was 0.12 eV off on average, or 10% of the gap (32% at worst), and mostly too high, where guessing mid-gap is 26% off. Any that it didn't find in the gap (6) count as at its edge. That passed our mark. The tests of the method as it's run here weren't blind: the calculation, and our rules for which values count, were refined after results on those cases had been seen, though nothing was fitted to them."}, "values": {"host_band_gap_eV": 5.29, "stable_charges": [5, 4, 3, 2, 1, 0, -2], "transition_levels": [{"charges": "+5/+4", "above_valence_band_eV": 0.19, "below_conduction_band_eV": 5.09}, {"charges": "+4/+3", "above_valence_band_eV": 1.18, "below_conduction_band_eV": 4.11}, {"charges": "+3/+2", "above_valence_band_eV": 1.8, "below_conduction_band_eV": 3.48}, {"charges": "+2/+1", "above_valence_band_eV": 2.92, "below_conduction_band_eV": 2.37}, {"charges": "+1/0", "above_valence_band_eV": 3.76, "below_conduction_band_eV": 1.52}, {"charges": "0/-2", "above_valence_band_eV": 4.65, "below_conduction_band_eV": 0.64}], "capture_of_a_carrier": {"charge_before": 1, "captures": "hole", "zero_phonon_line_eV": 2.92, "relaxation_energy_eV": 1.65, "mean_phonon_energy_meV": null, "huang_rhys_factor": null, "classical_barrier_to_nonradiative_capture_eV": null, "emission_peak_if_radiative_eV": 1.26, "emission_width_at_300_K_eV": null}}}, "DD-RSH-CAM": {"method": {"name": "DD-RSH-CAM supercell at one k-point, with the atoms relaxed from where r²SCAN left them after a search in PBEsol, and corrected for its size, with r²SCAN's changes of energy in a larger supercell of 144 atoms", "program": "Our DFT code, after the semilocal runs in VASP 6.6.1, with our own scripts for the search, the relaxations and the size correction", "known_error": "As it's run here, against 9 measured levels of interstitials (all in Si or Ge), this method was 0.23 eV off on average, or 20% of the gap (54% at worst), and mostly too high, where guessing mid-gap is 26% off. Any that it didn't find in the gap (2) count as at its edge. That missed our pass mark, since it lacked over a fifth of the levels. It gave no value for 1 more. As it's run here, against 31 measured levels of 4d and 5d metals on a site (21 in Si or Ge), this method was 0.17 eV off on average, or 13% of the gap (32% at worst), and mostly too high, where guessing mid-gap is 25% off. Any that it didn't find in the gap (6) count as at its edge. That passed our mark. It gave no value for 2 more. The tests of the method as it's run here weren't blind: the calculation, and our rules for which values count, were refined after results on those cases had been seen, though nothing was fitted to them."}, "values": {"host_band_gap_eV": 6.33, "stable_charges": [5, 4, 3, 2, 1, 0, -2], "transition_levels": [{"charges": "+5/+4", "above_valence_band_eV": 0.78, "below_conduction_band_eV": 5.55}, {"charges": "+4/+3", "above_valence_band_eV": 1.79, "below_conduction_band_eV": 4.54}, {"charges": "+3/+2", "above_valence_band_eV": 2.36, "below_conduction_band_eV": 3.97}, {"charges": "+2/+1", "above_valence_band_eV": 3.59, "below_conduction_band_eV": 2.73}, {"charges": "+1/0", "above_valence_band_eV": 4.59, "below_conduction_band_eV": 1.74}, {"charges": "0/-2", "above_valence_band_eV": 5.47, "below_conduction_band_eV": 0.86}], "capture_of_a_carrier": {"charge_before": 1, "captures": "hole", "zero_phonon_line_eV": 3.59, "relaxation_energy_eV": 1.82, "mean_phonon_energy_meV": null, "huang_rhys_factor": null, "classical_barrier_to_nonradiative_capture_eV": null, "emission_peak_if_radiative_eV": 1.77, "emission_width_at_300_K_eV": null}}}}, "agreement": "The functionals r²SCAN, HSE06 and DD-RSH-CAM agree that this defect can turn positive (a donor level) or negative (an acceptor level), and that it is stable at a charge of +5, +4, +3, +2, +1, 0 and −2. A level counts here however deep it is, and needn't dope the crystal. Of the levels that can be compared, (+5/+4) differs most: r²SCAN, HSE06 and DD-RSH-CAM put it 7%, 4% and 12% of the way up their gaps, and differ by 8% of the gap. These results aren't independent: the hybrids start from r²SCAN's structures and spins, or from each other's, and try no other charge, and r²SCAN takes HSE06's band edges.", "formation_energy_from_the_elements_in_mid_gap": {"about": "The guest comes from its element at 0 K, and any atom that it replaces returns to its own, so no compound limits their chemical potentials. The Fermi level is in the middle of HSE06's gap, and each method has its own lowest charge there. The elements have r²SCAN's structures and magnetic orders in each method, but for weak moments and moves worth under 0.05 eV, and any change that r²SCAN found in a larger supercell is added in each. Unless it's noted otherwise, the r²SCAN and rev-vdW-DF2 values are VASP's, shifted by our DFT code's difference from it on single points in r²SCAN. The HSE06 value comes from the same code and supercells as its levels, with no dispersion forces. The rev-vdW-DF2 value comes from single points in VASP on r²SCAN's structures and spins, at each charge within 0.5 eV of the lowest in r²SCAN. HSE06's and rev-vdW-DF2's formation energies haven't been checked against measurements. HSE06's value rests on elemental Ru, and a hybrid is poorly suited to a metal with partly filled d bands.", "r²SCAN": {"program": "VASP, shifted towards our DFT code", "charge": 2, "energy_eV": 3.52}, "HSE06": {"program": "our DFT code", "charge": 2, "energy_eV": 2.9, "by_charge_with_fermi_level_at_valence_band_top_eV": {"+5": -5.56, "+4": -5.37, "+3": -4.19, "+2": -2.39, "+1": 0.53, "0": 4.29, "−2": 13.59}}, "rev-vdW-DF2": {"program": "VASP, shifted towards our DFT code", "charge": 2, "energy_eV": 3.77}, "agreement": {"on_the_sign": "they agree", "spread_eV": 0.87, "spread_as_percent_of_the_mean_size": 26}}, "explaining_quantities": {"about": "These are for the first supercell, and the charges that came out stable, except those whose energy is only an estimate. Each functional relaxes from the last one's structure, and stops once it's predicted to gain under 8 meV more (16 in r²SCAN, after its first step), so distances may be a few hundredths of an Å off its own minimum, or still the last one's. One k-point can split bonds that should be equal, by as much as 6% for a soft centre in a narrow gap, and so a splitting of that size doesn't show a real distortion. A guest's move off its site may be false too. Orbitals are Kohn–Sham ones at the supercell's one k-point, which misses the band edges, and count from that functional's own valence-band top with no correction for the cell's charge, so they aren't transition levels. The nearest atoms needn't all be bonded.", "host_band_edges_on_r²SCAN's_structure_with_the_mean_potentials_aligned": {"r²SCAN": {"valence_band_top_eV": 0.0, "conduction_band_bottom_eV": 4.15}, "HSE06": {"valence_band_top_eV": -0.7, "conduction_band_bottom_eV": 4.51}}, "host_static_permittivity_in_r²SCAN_principal_values": [16.5, 21.0, 22.8], "r²SCAN": {"moments_and_shares": "within VASP's atomic spheres", "by_charge": {"+5": {"is_settled": false, "nearest_atoms_Å": {"O": [1.9, 1.9, 1.93, 1.93, 2.05, 2.05]}, "largest_move_of_a_host_atom_Å": 0.63, "the_cell's_moment_μB": 3, "moment_on_the_guest_μB": 1.89, "highest_filled_orbital": {"eV": -0.03, "percent_on_the_guest": 31}, "lowest_empty_orbital": {"eV": 0.75, "percent_on_the_guest": 60}}, "+4": {"nearest_atoms_Å": {"O": [1.91, 1.91, 2.0, 2.0, 2.13, 2.14]}, "largest_move_of_a_host_atom_Å": 0.54, "the_cell's_moment_μB": 2, "moment_on_the_guest_μB": 1.41, "highest_filled_orbital": {"eV": 0.24, "percent_on_the_guest": 56}, "lowest_empty_orbital": {"eV": 1.49, "percent_on_the_guest": 68}}, "+3": {"nearest_atoms_Å": {"O": [1.99, 1.99, 2.03, 2.03, 2.19, 2.19]}, "largest_move_of_a_host_atom_Å": 0.48, "the_cell's_moment_μB": 1, "moment_on_the_guest_μB": 0.79, "highest_filled_orbital": {"eV": 1.04, "percent_on_the_guest": 70}, "lowest_empty_orbital": {"eV": 2.01, "percent_on_the_guest": 76}}, "+2": {"nearest_atoms_Å": {"O": [2.04, 2.04, 2.08, 2.12, 2.13, 2.14], "Zr": [2.55]}, "largest_move_of_a_host_atom_Å": 0.39, "the_cell's_moment_μB": 0, "highest_filled_orbital": {"eV": 1.2, "percent_on_the_guest": 76}, "lowest_empty_orbital": {"eV": 3.69, "percent_on_the_guest": 63}}, "+1": {"nearest_atoms_Å": {"O": [2.07, 2.07, 2.09, 2.09], "Zr": [2.54, 2.54]}, "largest_move_of_a_host_atom_Å": 0.27, "the_cell's_moment_μB": 1, "moment_on_the_guest_μB": 0.87, "highest_filled_orbital": {"eV": 2.2, "percent_on_the_guest": 80}, "lowest_empty_orbital": {"eV": 3.42, "percent_on_the_guest": 76}}, "0": {"nearest_atoms_Å": {"O": [2.07, 2.09, 2.1, 2.12], "Zr": [2.47, 2.55]}, "largest_move_of_a_host_atom_Å": 0.31, "the_cell's_moment_μB": 0, "highest_filled_orbital": {"eV": 2.54, "percent_on_the_guest": 80}, "lowest_empty_orbital": {"eV": 4.17, "percent_on_the_guest": 8}}, "-2": {"nearest_atoms_Å": {"O": [2.03, 2.12, 2.18, 2.5], "Zr": [2.53]}, "largest_move_of_a_host_atom_Å": 0.39, "the_cell's_moment_μB": 0, "highest_filled_orbital": {"eV": 2.83, "percent_on_the_guest": 71}, "lowest_empty_orbital": {"eV": 4.34, "percent_on_the_guest": 1}}}}, "HSE06": {"moments_and_shares": "Hirshfeld's and Voronoi's, in our DFT code", "by_charge": {"+5": {"nearest_atoms_Å": {"O": [1.88, 1.88, 1.91, 1.91, 2.02, 2.02]}, "largest_move_of_a_host_atom_Å": 0.66, "the_cell's_moment_μB": 3, "moment_on_the_guest_μB": 1.88, "highest_filled_orbital": {"eV": -0.13, "percent_on_the_guest": 10}, "lowest_empty_orbital": {"eV": 1.91, "percent_on_the_guest": 51}}, "+4": {"nearest_atoms_Å": {"O": [1.89, 1.89, 1.98, 1.98, 2.11, 2.11]}, "largest_move_of_a_host_atom_Å": 0.57, "the_cell's_moment_μB": 2, "moment_on_the_guest_μB": 1.39, "highest_filled_orbital": {"eV": 0.15, "percent_on_the_guest": 44}, "lowest_empty_orbital": {"eV": 2.79, "percent_on_the_guest": 58}}, "+3": {"nearest_atoms_Å": {"O": [1.97, 1.97, 2.01, 2.01, 2.19, 2.19]}, "largest_move_of_a_host_atom_Å": 0.49, "the_cell's_moment_μB": 1, "moment_on_the_guest_μB": 0.77, "highest_filled_orbital": {"eV": 0.93, "percent_on_the_guest": 56}, "lowest_empty_orbital": {"eV": 3.47, "percent_on_the_guest": 66}}, "+2": {"nearest_atoms_Å": {"O": [2.03, 2.03, 2.06, 2.1, 2.12, 2.13]}, "largest_move_of_a_host_atom_Å": 0.38, "the_cell's_moment_μB": 0, "highest_filled_orbital": {"eV": 1.13, "percent_on_the_guest": 65}, "lowest_empty_orbital": {"eV": 5.19, "percent_on_the_guest": 46}}, "+1": {"nearest_atoms_Å": {"O": [2.06, 2.06, 2.07, 2.07], "Zr": [2.53, 2.54]}, "largest_move_of_a_host_atom_Å": 0.26, "the_cell's_moment_μB": 1, "moment_on_the_guest_μB": 0.83, "highest_filled_orbital": {"eV": 2.15, "percent_on_the_guest": 68}, "lowest_empty_orbital": {"eV": 4.85, "percent_on_the_guest": 58}}, "0": {"nearest_atoms_Å": {"O": [2.07, 2.09, 2.09, 2.1], "Zr": [2.46, 2.53]}, "largest_move_of_a_host_atom_Å": 0.29, "the_cell's_moment_μB": 0, "highest_filled_orbital": {"eV": 2.73, "percent_on_the_guest": 68}, "lowest_empty_orbital": {"eV": 5.26, "percent_on_the_guest": 5}}, "-2": {"nearest_atoms_Å": {"O": [2.01, 2.1, 2.16, 2.49]}, "largest_move_of_a_host_atom_Å": 0.36, "the_cell's_moment_μB": 0, "highest_filled_orbital": {"eV": 3.17, "percent_on_the_guest": 57}, "lowest_empty_orbital": {"eV": 5.47, "percent_on_the_guest": 1}}}}, "DD-RSH-CAM": {"moments_and_shares": "Hirshfeld's and Voronoi's, in our DFT code", "by_charge": {"+5": {"nearest_atoms_Å": {"O": [1.88, 1.88, 1.9, 1.9, 2.01, 2.01]}, "largest_move_of_a_host_atom_Å": 0.7, "the_cell's_moment_μB": 3, "moment_on_the_guest_μB": 2.02, "highest_filled_orbital": {"eV": -0.16, "percent_on_the_guest": 1}, "lowest_empty_orbital": {"eV": 3.0, "percent_on_the_guest": 52}}, "+4": {"nearest_atoms_Å": {"O": [1.89, 1.89, 1.97, 1.97, 2.1, 2.1]}, "largest_move_of_a_host_atom_Å": 0.61, "the_cell's_moment_μB": 2, "moment_on_the_guest_μB": 1.49, "highest_filled_orbital": {"eV": 0.11, "percent_on_the_guest": 42}, "lowest_empty_orbital": {"eV": 3.98, "percent_on_the_guest": 60}}, "+3": {"nearest_atoms_Å": {"O": [1.98, 1.98, 2.0, 2.0, 2.18, 2.18]}, "largest_move_of_a_host_atom_Å": 0.52, "the_cell's_moment_μB": 1, "moment_on_the_guest_μB": 0.81, "highest_filled_orbital": {"eV": 0.83, "percent_on_the_guest": 55}, "lowest_empty_orbital": {"eV": 4.76, "percent_on_the_guest": 66}}, "+2": {"nearest_atoms_Å": {"O": [2.03, 2.04, 2.06, 2.1, 2.11, 2.11]}, "largest_move_of_a_host_atom_Å": 0.34, "the_cell's_moment_μB": 0, "highest_filled_orbital": {"eV": 1.12, "percent_on_the_guest": 65}, "lowest_empty_orbital": {"eV": 6.48, "percent_on_the_guest": 31}}, "+1": {"nearest_atoms_Å": {"O": [2.05, 2.05, 2.07, 2.07], "Zr": [2.52, 2.53]}, "largest_move_of_a_host_atom_Å": 0.26, "the_cell's_moment_μB": 1, "moment_on_the_guest_μB": 0.85, "highest_filled_orbital": {"eV": 2.16, "percent_on_the_guest": 68}, "lowest_empty_orbital": {"eV": 6.1, "percent_on_the_guest": 48}}, "0": {"nearest_atoms_Å": {"O": [2.07, 2.09, 2.1, 2.1], "Zr": [2.45, 2.51]}, "largest_move_of_a_host_atom_Å": 0.28, "the_cell's_moment_μB": 0, "highest_filled_orbital": {"eV": 3.0, "percent_on_the_guest": 69}, "lowest_empty_orbital": {"eV": 6.28, "percent_on_the_guest": 5}}, "-2": {"nearest_atoms_Å": {"O": [2.0, 2.09, 2.16, 2.48]}, "largest_move_of_a_host_atom_Å": 0.37, "the_cell's_moment_μB": 0, "highest_filled_orbital": {"eV": 3.54, "percent_on_the_guest": 45}, "lowest_empty_orbital": {"eV": 6.49, "percent_on_the_guest": 2}}}}}, "structure": {"host": {"relaxed_in": "r²SCAN", "relaxed_by": "our DFT code", "cell": {"a": 5.153, "b": 5.225, "c": 5.33, "beta": 99.41}, "sites": [["Zr", "4e", 0.2239, 0.0421, 0.2903], ["O", "4e", 0.0504, 0.7427, 0.5221], ["O", "4e", 0.4311, 0.167, 0.6554]], "starting_structure": "a measured one from the Crystallography Open Database"}, "defect_in_r²SCAN": {"supercell_vectors_Å": [[6.014, -5.225, -5.27], [6.014, 5.225, -5.27], [3.43, 0.0, 10.51]], "the_16_nearest_atoms_from_the_guest_by_charge_Å": {"+5, not settled": [["O", 0.11, -0.8, 1.72], ["O", -0.11, 0.8, -1.72], ["O", 0.58, -1.64, -0.84], ["O", -0.58, 1.64, 0.84], ["O", 1.83, 0.92, 0.01], ["O", -1.83, -0.92, -0.01], ["Zr", -2.03, 0.28, 1.79], ["Zr", 2.03, -0.28, -1.8], ["Zr", 1.38, -2.54, 1.13], ["Zr", -1.38, 2.54, -1.13], ["O", -2.91, 1.34, -0.06], ["O", 2.91, -1.34, 0.05], ["Zr", 1.28, 2.84, 1.15], ["Zr", -1.28, -2.84, -1.15], ["O", 1.89, 1.36, 2.56], ["O", -1.89, -1.36, -2.56]], "+4": [["O", -0.12, 0.81, -1.72], ["O", 0.12, -0.81, 1.72], ["O", 0.56, -1.71, -0.87], ["O", -0.56, 1.71, 0.87], ["O", 1.89, 1.0, 0.0], ["O", -1.89, -1.0, 0.0], ["Zr", -1.97, 0.29, 1.74], ["Zr", 1.97, -0.29, -1.74], ["Zr", 1.36, -2.53, 1.12], ["Zr", -1.36, 2.53, -1.12], ["O", -2.9, 1.33, -0.06], ["O", 2.9, -1.33, 0.06], ["Zr", 1.27, 2.84, 1.15], ["Zr", -1.27, -2.84, -1.15], ["O", 1.89, 1.36, 2.57], ["O", -1.89, -1.36, -2.57]], "+3": [["O", 0.02, -0.86, 1.79], ["O", -0.02, 0.86, -1.8], ["O", 0.55, -1.74, -0.89], ["O", -0.56, 1.74, 0.88], ["O", 1.93, 1.04, -0.01], ["O", -1.93, -1.04, 0.01], ["Zr", -1.91, 0.26, 1.74], ["Zr", 1.91, -0.26, -1.74], ["Zr", 1.33, -2.48, 1.11], ["Zr", -1.33, 2.48, -1.11], ["O", -2.89, 1.31, -0.06], ["O", 2.89, -1.31, 0.06], ["Zr", 1.27, 2.85, 1.14], ["Zr", -1.27, -2.84, -1.14], ["O", 1.89, 1.36, 2.57], ["O", -1.89, -1.36, -2.57]], "+2": [["O", 1.27, 1.28, -0.97], ["O", -1.13, -1.16, 1.25], ["O", -1.43, 1.5, 0.08], ["O", -0.66, -1.49, -1.35], ["O", 0.77, 1.16, 1.6], ["O", 1.66, -1.25, -0.53], ["Zr", 0.68, -0.23, -2.45], ["Zr", 0.25, -2.61, 0.45], ["Zr", 2.58, 0.13, 0.86], ["O", 1.33, -1.47, 2.09], ["Zr", 0.24, 2.88, 0.38], ["Zr", -2.81, 0.11, 0.86], ["O", -1.03, 0.94, -2.67], ["Zr", -0.22, -0.35, 3.08], ["O", -1.93, 0.82, 2.71], ["O", -3.41, -1.34, -0.57]], "+1": [["O", 0.53, -1.78, -0.9], ["O", -0.56, 1.78, 0.91], ["O", -0.05, -0.95, 1.86], ["O", 0.04, 0.92, -1.87], ["Zr", -1.89, 0.18, 1.68], ["Zr", 1.88, -0.22, -1.71], ["O", 2.35, 1.26, -0.14], ["O", -2.38, -1.3, 0.14], ["Zr", -1.29, 2.4, -1.08], ["Zr", 1.27, -2.43, 1.07], ["O", 2.87, -1.3, 0.05], ["O", -2.89, 1.26, -0.07], ["Zr", 1.27, 2.84, 1.12], ["Zr", -1.29, -2.87, -1.12], ["O", 1.86, 1.32, 2.5], ["O", -1.89, -1.35, -2.51]], "0": [["O", -0.73, 1.71, 0.92], ["O", 0.01, 0.75, -1.95], ["O", -0.08, -1.11, 1.78], ["O", 0.42, -1.87, -0.9], ["Zr", -1.94, -0.07, 1.53], ["Zr", 1.81, -0.42, -1.76], ["O", 2.41, 1.07, -0.25], ["Zr", -1.35, 2.17, -1.12], ["O", -2.55, -1.56, 0.07], ["Zr", 1.18, 2.58, 1.01], ["Zr", 1.23, -2.6, 1.0], ["O", -3.02, 1.05, -0.15], ["O", 2.83, -1.51, -0.02], ["O", 1.82, 1.11, 2.44], ["O", 0.39, 3.24, -0.87], ["Zr", -1.34, -3.04, -1.17]], "-2": [["O", -0.84, -1.48, 1.1], ["O", 1.61, 0.98, -0.97], ["O", -1.38, 1.68, 0.08], ["O", 1.33, 1.16, 1.77], ["Zr", -2.43, -0.16, 0.68], ["Zr", 0.96, -0.6, -2.4], ["Zr", 0.56, 2.59, 0.3], ["Zr", 0.62, -2.66, 0.13], ["Zr", 2.73, -0.15, 0.67], ["Zr", 0.14, -0.56, 2.82], ["O", -0.74, 0.59, -2.74], ["O", -0.07, -2.32, -1.91], ["O", 2.37, -1.68, -0.85], ["O", -1.61, 0.49, 2.58], ["O", 1.76, -1.68, 1.91], ["Zr", -1.93, 2.08, -1.95]]}}}, "notes": {"on all the methods": ["Charges from +6 to −2 were calculated, in a supercell of 72 atoms whose images lie 9.6 Å apart. There, at one mean-value k-point, away from Γ, VASP relaxed 167 defect structures with PBEsol, and then, with r²SCAN, the best at each charge that the defect held. A relaxation stops, often at its first step in the second functional, once it is predicted to gain under 4 meV more in the first or 8 meV in the second (16 after its first step), and that gain is counted. One that runs out of steps may have up to 50 meV left. The size correction (after Kumagai and Oba) uses a static permittivity of 17 to 23 by axis. Of the structures in PBEsol, 108 began from random places, at charges of +6, +5, +4, +3, +2, +1, 0, −1 and −2. Where PBEsol left other forms near the best there, the lowest few were relaxed in r²SCAN too. Last, 14 in PBEsol began from the best structure of a nearby charge. That stage found no clearly lower state that is counted.", "Only its likeliest places and some random ones were calculated, so a lower one may have been missed.", "A guest that takes a host atom's site, and leaves that atom between the others, can count as this defect too, but the search often misses such forms. The values aren't compared with those of the two as separate defects, which may cost less.", "Only the nearest neighbours are listed, so longer bonds may be left out.", "Every value leaves out spin–orbit coupling, which in r²SCAN hardly changes the host's gap.", "The host was relaxed with its symmetry kept. On a coarser k-mesh that both codes took, VASP's gap with the supercell's PAW files differs from our DFT code's in HSE06 by +0.003 eV (+0.1%), and in DD-RSH-CAM by +0.014 eV (+0.2%).", "DD-RSH-CAM's share of exact exchange comes from the electronic permittivity in r²SCAN, and wasn't made self-consistent. Fitted to the screening in the random-phase approximation on r²SCAN's bands, its inverse range is 1.47 Å⁻¹.", "The search can still miss a lower structure. In 91 settled defects of a random sample, twelve further random starting structures at each charge that they held lowered the least energy at some Fermi level by over 0.1 eV in 11, in r²SCAN's first supercell. The median of those falls was 0.4 eV (17% of the gap), and the largest 1.9 eV. Counting unstable charges too, 27 of 424 states fell by over 0.1 eV. This record's values include no such further random structures.", "To scale any error here, 0.1 eV is 1.9% of this crystal's gap in HSE06. The tests and other runs of ours that the methods' notes cite mostly used earlier builds of the programs."], "on r²SCAN": ["Aligned by the mean electrostatic potential, HSE06's valence-band top lies 0.70 eV below r²SCAN's, and its conduction-band bottom 0.36 eV above r²SCAN's, whose gap is 4.15 eV with the supercell's settings. Unless it is said below, a deep level stays put while those edges move, so its depth changes by that edge's shift.", "With r²SCAN, VASP also relaxed the states that are stable or nearly so in a larger supercell, of 144 atoms whose images lie 12.5 Å apart, and corrected them likewise. That changed their energies by +0.06 eV at +6, −0.03 eV at +5, −0.01 eV at +4, −0.05 eV at +3, −0.01 eV at +2, −0.01 eV at +1, −0.01 eV at 0, 0.00 eV at −1 and 0.00 eV at −2. The results include those changes, while the structures and the relaxation that follows a capture are the first cell's. Any other charge takes the change of the nearest one that was repeated. Counting from the valence-band top, the first cell alone gave (+5/+4) at 0.36 eV; (+4/+3) at 1.31 eV; (+3/+2) at 1.93 eV; (+2/+1) at 2.71 eV; (+1/0) at 3.61 eV; (0/−2) at 4.46 eV.", "The level (0/−2) takes more than one electron at once (negative U), and there the charge −1 lies 0.15 eV higher.", "At a charge of +2, it has 6 O at 2.04 to 2.14 Å. At a charge of +1, with one unpaired electron and 83% of the atoms' spin on one Ru, it has 4 O at 2.08 Å. At a charge of +3, with one unpaired electron and 79% of the atoms' spin on one Ru, it has 6 O at 1.99 to 2.19 Å. At a charge of +4, with two unpaired electrons and 73% of the atoms' spin on one Ru, it has 6 O at 1.91 to 2.14 Å. At a charge of 0, it has 4 O at 2.07 to 2.12 Å and 1 Zr at 2.47 Å.", "At a charge of +1 the defect can capture a hole from the valence-band top, which frees 2.72 eV. The atoms then move, by 13.3 amu^½ Å in mass-weighted distance, and give 1.37 eV to phonons, so the emission peaks at 1.34 eV. Of that relaxation, 0.31 eV is the correction for the cell's size, mostly for the ions' polarisation beyond it. The motion and its forces are only those within the cell. Any error in HSE06's gap passes into these energies. So this capture's relaxation probably includes a step from one well to another, which one pair of parabolas doesn't describe, and no phonon energy, Huang–Rhys factor, barrier or width is given. This isn't the light of a transition within Ru's own d or f shells, which wasn't calculated. The hole is taken from its band's edge, though by this method it first traps itself in this crystal, by 0.38 eV, which would lower the zero-phonon line by as much. In our tests of an earlier version of this method in GaN, emission peaks were 0.15 to 0.9 eV too low, or 4 to 26% of its gap.", "Where Ru has a partly filled d or f shell, its levels are less sure, since r²SCAN misplaces such a shell. The spin isn't settled, since in the first supercell, with one unpaired electron the charge of +5 lies only about 0.08 eV higher than with three. At a charge of +5 the correction for the cell's size is 3.6 eV. It takes the charge as a point, and hasn't been tested here at so high a charge, so what rests on that state is less sure than usual.", "With the Fermi level less than 1.23 eV above the valence-band top its energy is below zero, so it would form until it had pushed the Fermi level back.", "At a charge of +6, where it isn't stable, the last carriers may be the band's own, which only so small a cell holds near the defect. The size correction reaches 4.8 eV in the first supercell, so the energy at a charge of +6, +5, +4 and +3 is less sure. The level (+5/+4) lies inside r²SCAN's own valence band, and would leave the gap if it moved with that edge to HSE06's. By this method, the last hole at a charge of +5 is bound hardly more deeply, if at all, than one that traps itself in the perfect crystal, which gains 0.38 eV with its self-interaction avoided. So it may belong or pass to the host, and that charge may not be stable. Its structure at a charge of +5 and −2 isn't described here, and may differ by bonds that are broken or made. HSE06 often makes so wide a gap too narrow, by a few tenths of an eV or, in the widest, by over 2 eV, so levels may lie further from one edge or both than is given, and one just inside the true gap may be missed. The edges' error also passes into the formation energies of charged states, and of those with a shallow or localised carrier.", "The chemical potentials rest on energies at 0 K in r²SCAN, by our DFT code, of the elements, the host and any competing phases, each relaxed within its symmetry and searched for lower magnetic states in small cells. Those phases were picked from lists of known and predicted crystals by earlier calculations and learned potentials' estimates, so one may have been missed. Unmeasured cells that seem to be only the host with a little of the guest weren't counted."], "on HSE06": ["Our DFT code then relaxed the perfect cell and ten of the defect's structures in HSE06, on the same lattice. The perfect cell's atoms moved by up to 0.01 Å, which gained 0.04 eV, and the defect's structures were given the same moves beforehand. The valence-band top and the gap of 5.29 eV are HSE06's by our DFT code for the crystal's own cell, whose atoms were relaxed likewise, but on a k-mesh and with its symmetry kept. That widened the gap by 0.08 eV.", "At each structure's end our DFT code searched for a lower electronic state, with the net spin free. The atoms were held in that search, so it can miss a state that is lower only once they have moved. For the states that count it found none more than 0.03 eV lower.", "With r²SCAN, VASP also relaxed the states that are stable or nearly so in a larger supercell, of 144 atoms whose images lie 12.5 Å apart, and corrected them likewise. That changed their energies by +0.06 eV at +6, −0.03 eV at +5, −0.01 eV at +4, −0.05 eV at +3, −0.01 eV at +2, −0.01 eV at +1, −0.01 eV at 0, 0.00 eV at −1 and 0.00 eV at −2. HSE06 wasn't run in that cell, and its energies at those charges are given the same changes. Any other charge takes the change of the nearest one that was repeated.", "As the Fermi level rises through the gap, the defect's charge goes from +5 to +4, then +3, then +2, then +1, then 0, then −2. (+5/+4) lies 0.19 eV above the valence-band top and 5.09 eV below the conduction-band bottom. (+4/+3) lies 1.18 eV above the valence-band top and 4.11 eV below the conduction-band bottom. (+3/+2) lies 1.80 eV above the valence-band top and 3.48 eV below the conduction-band bottom. (+2/+1) lies 2.92 eV above the valence-band top and 2.37 eV below the conduction-band bottom. (+1/0) lies 3.76 eV above the valence-band top and 1.52 eV below the conduction-band bottom. (0/−2) lies 4.65 eV above the valence-band top and 0.64 eV below the conduction-band bottom. It takes more than one electron at once (negative U), and there the charge −1 lies 0.15 eV higher.", "Counting from the valence-band top, the study from r²SCAN's energies, in HSE06's gap of 5.21 eV on r²SCAN's structure, has (+5/+4) at 0.38 eV; (+4/+3) at 1.28 eV; (+3/+2) at 1.97 eV; (+2/+1) at 2.72 eV; (+1/0) at 3.61 eV; (0/−2) at 4.46 eV.", "At a charge of +2, it has 6 O at 2.03 to 2.13 Å. At a charge of +3, with one unpaired electron and 77% of the atoms' spin on one Ru, it has 6 O at 1.97 to 2.19 Å. At a charge of +1, with one unpaired electron and 82% of the atoms' spin on one Ru, it has 4 O at 2.07 Å. At a charge of +4, with two unpaired electrons and 69% of the atoms' spin on one Ru, it has 6 O at 1.89 to 2.11 Å. At a charge of 0, it has 4 O at 2.07 to 2.10 Å and 2 Zr at 2.46 to 2.53 Å.", "The defect's own relaxation in HSE06 gained 0.14 eV at +6, 0.07 eV at +5, 0.05 eV at +4, 0.04 eV at +3, 0.03 eV at +2, 0.02 eV at +1, 0.02 eV at 0, 0.02 eV at −1 and 0.03 eV at −2.", "At a charge of +1 the defect can capture a hole from the valence-band top, which frees 2.92 eV. The atoms then move, by 13.4 amu^½ Å in mass-weighted distance, and give 1.65 eV to phonons, so the emission peaks at 1.26 eV. Of that relaxation, 0.34 eV is the correction for the cell's size, mostly for the ions' polarisation beyond it. The motion and its forces are only those within the cell. Any error in HSE06's gap passes into these energies. So this capture's relaxation probably includes a step from one well to another, which one pair of parabolas doesn't describe, and no phonon energy, Huang–Rhys factor, barrier or width is given. This isn't the light of a transition within Ru's own d or f shells, which wasn't calculated. This hybrid's light, as it's calculated here, wasn't checked against measurement.", "Where Ru has a partly filled d or f shell, its levels are less sure, since its starting structures and spins come from semilocal functionals, and a hybrid too can misplace such a shell. That near the valence-band top, and at so high a charge, (+5/+4) may not lie in the gap at all, given the error of the correction for the cell's size. At a charge of +5 the correction for the cell's size is 2.1 eV. It takes the charge as a point, and hasn't been tested here at so high a charge, so what rests on that state is less sure than usual.", "In the study in r²SCAN, the last hole at a charge of +5 is bound hardly more deeply, if at all, than one that traps itself in the perfect crystal, which gains 0.38 eV with its self-interaction avoided. So it may belong or pass to the host, and that charge may not be stable. HSE06 often makes so wide a gap too narrow, by a few tenths of an eV or, in the widest, by over 2 eV, so levels may lie further from one edge or both than is given, and one just inside the true gap may be missed."], "on DD-RSH-CAM": ["Our DFT code then relaxed the perfect cell and ten of the defect's structures in DD-RSH-CAM, on the same lattice. The perfect cell's atoms moved by up to 0.06 Å, which gained 0.17 eV, and the defect's structures were given the same moves beforehand. The valence-band top and the gap of 6.33 eV are DD-RSH-CAM's by our DFT code for the crystal's own cell, whose atoms were relaxed likewise, but on a k-mesh and with its symmetry kept. That widened the gap by 0.17 eV. DD-RSH-CAM's share of exact exchange falls from 100% at short range to 21% at long range, which is the inverse of the crystal's electronic permittivity, and is half way between at 0.3 Å. Where a band edge is made of d levels whose shell isn't full, DD-RSH-CAM's gap can be far too wide: by 1 to 3 eV in the monoxides from MnO to NiO (Liu et al., 2020, J. Phys.: Condens. Matter 32, 015502). In our tests it is 0.7 eV too wide in TiO₂, whose shell is empty, and in LiCoO₂, whose cobalt has no moment, it is 6.5 eV where HSE06 gives 4.2.", "At each structure's end our DFT code searched for a lower electronic state, with the net spin free. The atoms were held in that search, so it can miss a state that is lower only once they have moved. For the states that count it found none more than 0.03 eV lower.", "With r²SCAN, VASP also relaxed the states that are stable or nearly so in a larger supercell, of 144 atoms whose images lie 12.5 Å apart, and corrected them likewise. That changed their energies by +0.06 eV at +6, −0.03 eV at +5, −0.01 eV at +4, −0.05 eV at +3, −0.01 eV at +2, −0.01 eV at +1, −0.01 eV at 0, 0.00 eV at −1 and 0.00 eV at −2. DD-RSH-CAM wasn't run in that cell, and its energies at those charges are given the same changes. Any other charge takes the change of the nearest one that was repeated.", "As the Fermi level rises through the gap, the defect's charge goes from +5 to +4, then +3, then +2, then +1, then 0, then −2. (+5/+4) lies 0.78 eV above the valence-band top and 5.55 eV below the conduction-band bottom. (+4/+3) lies 1.79 eV above the valence-band top and 4.54 eV below the conduction-band bottom. (+3/+2) lies 2.36 eV above the valence-band top and 3.97 eV below the conduction-band bottom. (+2/+1) lies 3.59 eV above the valence-band top and 2.73 eV below the conduction-band bottom. (+1/0) lies 4.59 eV above the valence-band top and 1.74 eV below the conduction-band bottom. (0/−2) lies 5.47 eV above the valence-band top and 0.86 eV below the conduction-band bottom. It takes more than one electron at once (negative U), and there the charge −1 lies 0.14 eV higher.", "Counting from the valence-band top, the study from r²SCAN's energies, in HSE06's gap of 5.2 eV, has (+5/+4) at 0.38 eV; (+4/+3) at 1.28 eV; (+3/+2) at 1.97 eV; (+2/+1) at 2.72 eV; (+1/0) at 3.61 eV; (0/−2) at 4.46 eV. That puts (+5/+4) 4.83 eV, (+4/+3) 3.93 eV, (+3/+2) 3.24 eV, (+2/+1) 2.49 eV, (+1/0) 1.60 eV and (0/−2) 0.74 eV below HSE06's conduction-band bottom.", "At a charge of +2, it has 6 O at 2.03 to 2.11 Å. At a charge of +3, with one unpaired electron and 80% of the atoms' spin on one Ru, it has 6 O at 1.98 to 2.18 Å. At a charge of +1, with one unpaired electron and 83% of the atoms' spin on one Ru, it has 4 O at 2.05 to 2.07 Å. At a charge of +4, with two unpaired electrons and 74% of the atoms' spin on one Ru, it has 6 O at 1.89 to 2.10 Å. At a charge of 0, it has 4 O at 2.07 to 2.10 Å and 2 Zr at 2.45 to 2.51 Å.", "The defect's own relaxation in DD-RSH-CAM gained 0.52 eV at +6, 0.30 eV at +5, 0.23 eV at +4, 0.16 eV at +3, 0.12 eV at +2, 0.11 eV at +1, 0.13 eV at 0, 0.09 eV at −1 and 0.12 eV at −2.", "At a charge of +1 the defect can capture a hole from the valence-band top, which frees 3.59 eV. The atoms then move, by 13.5 amu^½ Å in mass-weighted distance, and give 1.82 eV to phonons, so the emission peaks at 1.77 eV. Of that relaxation, 0.36 eV is the correction for the cell's size, mostly for the ions' polarisation beyond it. The motion and its forces are only those within the cell. Any error in DD-RSH-CAM's gap passes into these energies. So this capture's relaxation probably includes a step from one well to another, which one pair of parabolas doesn't describe, and no phonon energy, Huang–Rhys factor, barrier or width is given. This isn't the light of a transition within Ru's own d or f shells, which wasn't calculated. This hybrid's light, as it's calculated here, wasn't checked against measurement.", "Where Ru has a partly filled d or f shell, its levels are less sure, since its starting structures and spins come from semilocal functionals, and a hybrid too can misplace such a shell. At a charge of +5 the correction for the cell's size is 2.1 eV. It takes the charge as a point, and hasn't been tested here at so high a charge, so what rests on that state is less sure than usual.", "In the study in r²SCAN, the last hole at a charge of +5 is bound hardly more deeply, if at all, than one that traps itself in the perfect crystal, which gains 0.38 eV with its self-interaction avoided. So it may belong or pass to the host, and that charge may not be stable."]}, "run_times": ["HSE06 single point, with a search for lower states, in our DFT code (72 atoms): 295 s on 8 vCPUs (AMD EPYC).", "HSE06 relaxation, with a search for lower states, in our DFT code (72 atoms): 188 s on 8 vCPUs (AMD EPYC).", "HSE06 band edges of the host in our DFT code (12 atoms): 12 s on 16 vCPUs (AMD EPYC).", "HSE06 relaxation of the host's own cell in our DFT code (12 atoms): 41 s on 8 vCPUs (AMD EPYC).", "HSE06 band edges of the host in our DFT code (12 atoms): 31 s on 8 vCPUs (Intel Xeon).", "HSE06 relaxation, with a search for lower states, in our DFT code, 10 runs (73 atoms): 16 to 32 s each on one H200.", "DD-RSH-CAM single point, with a search for lower states, in our DFT code (72 atoms): 439 s on 8 vCPUs (AMD EPYC).", "DD-RSH-CAM relaxation, with a search for lower states, in our DFT code (72 atoms): 479 s on 8 vCPUs (AMD EPYC).", "DD-RSH-CAM band edges of the host in our DFT code (12 atoms): 20 s on 16 vCPUs (AMD EPYC).", "DD-RSH-CAM relaxation of the host's own cell in our DFT code (12 atoms): 230 s on 8 vCPUs (Intel Xeon).", "DD-RSH-CAM band edges of the host in our DFT code (12 atoms): 51 s on 8 vCPUs (AMD EPYC).", "DD-RSH-CAM relaxation, with a search for lower states, in our DFT code, 10 runs (73 atoms): 30 to 56 s each on one H200.", "HSE06 single point, with a search for lower states, in our DFT code (73 atoms): 12 s on one H200.", "DD-RSH-CAM single point, with a search for lower states, in our DFT code (73 atoms): 20 s on one H200.", "HSE06 single point of a reference in our DFT code (2 atoms): 45 s on 8 vCPUs (AMD EPYC).", "r²SCAN single point, with a search for lower states, in our DFT code, 8 runs (72 to 73 atoms): 36 to 99 s each on 8 vCPUs (AMD EPYC).", "r²SCAN single point of a reference in our DFT code (2 atoms): 10 s on 8 vCPUs (AMD EPYC).", "G₀W₀ of the host in our DFT code (12 atoms): 22 s on 16 vCPUs (AMD EPYC).", "G₀W₀ of a doped supercell in our DFT code, 3 runs (73 atoms): 56 to 57 s each on 16 vCPUs (AMD EPYC)."]}